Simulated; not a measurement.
{"material": "amorphous Er₀.₆Nb₀.₄O₁.₉ on GaN", "family": "amorphous insulators on GaN and silicon carbide", "design": {"channel": "GaN", "host": "Er", "guest": "Nb", "share": 0.4, "nitrogen": 0}, "what": "one cell of amorphous Er₀.₆Nb₀.₄O₁.₉", "formula": "Er20Nb14O65", "method": "Quenched from the melt with the learned potential PET-MAD, which also gave the vibrations, and relaxed with its cell in r²SCAN (our DFT code). The gap with vibrations is from one snapshot, so its difference from the gap at rest is noisy. A gap is at Γ. It passes over one filled level for every 20 anions, and up to as many empty ones that are spread over fewer than ten atoms. The optical permittivity is from r²SCAN in VASP.", "check_against_measurements": {"summary": "Barriers for holes were compared with 18 photoemission values from three groups, mostly of simple oxides on GaN. A change of insulator within one group's values was 0.63 eV off, against 1.03 eV for predicting no change, but among the metal oxides alone it was hardly better than predicting no change. Barriers for electrons failed the same check (1.6 eV off, no better than no change), and oxynitrides, the interface's own dipole and the other properties are unchecked.", "properties": {"barrier for holes": {"bar": "missed, with an error in a change of 0.63 eV, where 0.5 was allowed and predicting no change gives 1.03", "least_change_taken_as_resolved": "0.65 eV"}}, "failed": {"barrier for electrons": "an error in a change of 1.63 eV, against a bar of 0.50 and 1.60 for predicting no change"}}, "known_limit": "Against 12 measured cases on GaN and SiC, ten of this method's conduction edges were within about 0.8 eV, as often high as low. MgO's was about 3 eV too low, and that of an oxide of Al and Ti 1.5 eV too high. So a change in the barrier for electrons between insulators was no better than predicting none. Where our DFT code holds a lanthanide's 4f shell in the core, it uses pslibrary's PAW files with an added f projector. That projector was set by agreement with VASP, so a repeat in VASP isn't wholly independent.", "caveats": ["The learned potential treated Er as Y. DFT has Er with its 4f shell in the core, so the edges leave out any 4f levels.", "By our own rule, a cell is partly crystallised if its cations' strongest Bragg peak is over half a perfect crystal's. Glassy ones have 0.15 to 0.4 of it, and some lie between.", "The hybrid's gaps of these glasses can miss those of real films by about 2 eV either way. Silica's is 9.9 eV against a measured 8.9 (Afanas'ev and Stesmans, 2000), and MgO's barriers on GaN are 2.3 eV for holes and 0.1 for electrons, against a measured 1.2 and 2.8 (Supardan and colleagues, 2019)."], "quench_ps": 14.1, "partly_crystallised": false, "density_g_cm3": 6.727, "optical_permittivity_zz": 3.985, "gap_ev": {"r2scan": 4.062, "hse06": 5.154, "dielectric_dependent_pbe0": 5.933, "dielectric_dependent_pbe0_with_vibrations": 5.651}, "cations": {"Er": {"anions_around": 6.65, "median_bond_angstrom": 2.264}, "Nb": {"anions_around": 5.429, "median_bond_angstrom": 1.942}}, "largest_force_left_ev_angstrom": 0.033, "structure_from_learned_potential": {"lattice_angstrom": [[11.338, 0.0, 0.0], [0.0, 11.338, 0.0], [0.0, 0.0, 11.338]], "sites_fractional": [["O", 0.1733, 0.2456, 0.3817], ["Nb", 0.126, 0.9851, 0.0409], ["O", 0.043, 0.9111, 0.6151], ["O", 0.4497, 0.6742, 0.3933], ["Er", 0.2658, 0.3757, 0.143], ["Nb", 0.6508, 0.9116, 0.341], ["O", 0.45, 0.4166, 0.0902], ["Nb", 0.9574, 0.626, 0.5354], ["O", 0.9981, 0.2234, 0.5474], ["O", 0.8931, 0.5158, 0.9843], ["Er", 0.5306, 0.3082, 0.674], ["O", 0.5345, 0.1619, 0.5188], ["O", 0.2179, 0.5688, 0.1137], ["O", 0.2119, 0.7515, 0.4727], ["O", 0.4274, 0.6393, 0.9021], ["Er", 0.44, 0.0639, 0.1032], ["Er", 0.4268, 0.2851, 0.3922], ["Er", 0.0118, 0.3491, 0.3483], ["O", 0.3784, 0.0713, 0.9209], ["Er", 0.1987, 0.1856, 0.581], ["O", 0.1177, 0.6464, 0.9161], ["O", 0.0369, 0.9651, 0.348], ["O", 0.6944, 0.6995, 0.8325], ["Er", 0.891, 0.0783, 0.4353], ["O", 0.8009, 0.618, 0.5816], ["O", 0.3552, 0.2877, 0.5669], ["O", 0.7375, 0.3757, 0.6664], ["O", 0.217, 0.8815, 0.9172], ["O", 0.8465, 0.1644, 0.0287], ["Nb", 0.0513, 0.5454, 0.0468], ["O", 0.3022, 0.5348, 0.7003], ["O", 0.2987, 0.8011, 0.7216], ["Er", 0.9058, 0.8065, 0.2214], ["O", 0.9435, 0.4298, 0.7346], ["O", 0.5791, 0.9689, 0.2013], ["O", 0.6635, 0.3329, 0.8798], ["O", 0.2675, 0.9619, 0.1387], ["O", 0.7186, 0.3562, 0.1384], ["O", 0.1669, 0.2851, 0.7502], ["Nb", 0.595, 0.0327, 0.5946], ["Er", 0.7543, 0.5031, 0.8215], ["Er", 0.3829, 0.817, 0.5326], ["Er", 0.1273, 0.4827, 0.7698], ["O", 0.0586, 0.3869, 0.163], ["O", 0.7776, 0.2202, 0.526], ["O", 0.6053, 0.5449, 0.2744], ["Nb", 0.3661, 0.9344, 0.8131], ["O", 0.6165, 0.2407, 0.3126], ["Er", 0.7396, 0.1485, 0.1797], ["Nb", 0.5963, 0.3674, 0.0314], ["O", 0.5559, 0.4951, 0.7386], ["O", 0.51, 0.6941, 0.6155], ["O", 0.0216, 0.8681, 0.0812], ["O", 0.407, 0.2958, 0.8274], ["O", 0.7018, 0.7599, 0.3664], ["O", 0.3629, 0.1827, 0.2355], ["O", 0.2399, 0.2392, 0.0109], ["Nb", 0.4502, 0.5828, 0.2595], ["Er", 0.7169, 0.1385, 0.8899], ["O", 0.7265, 0.9303, 0.6734], ["O", 0.6478, 0.5336, 0.0036], ["O", 0.6089, 0.1329, 0.7277], ["Er", 0.7841, 0.5424, 0.1566], ["O", 0.2722, 0.0706, 0.7325], ["O", 0.9713, 0.751, 0.4227], ["O", 0.9685, 0.619, 0.1795], ["O", 0.2359, 0.9924, 0.4721], ["Er", 0.0985, 0.8038, 0.7789], ["Nb", 0.4386, 0.6059, 0.7419], ["O", 0.4435, 0.6972, 0.1374], ["O", 0.5189, 0.9266, 0.4482], ["O", 0.472, 0.9426, 0.6755], ["O", 0.6999, 0.9355, 0.9289], ["O", 0.0478, 0.6488, 0.6707], ["Nb", 0.7121, 0.325, 0.414], ["O", 0.5806, 0.4088, 0.4814], ["Er", 0.204, 0.0806, 0.2916], ["O", 0.0203, 0.4894, 0.4806], ["Nb", 0.7645, 0.8481, 0.8082], ["O", 0.0787, 0.1102, 0.1462], ["O", 0.7173, 0.007, 0.4696], ["O", 0.3569, 0.45, 0.3052], ["O", 0.8744, 0.1875, 0.7814], ["O", 0.8659, 0.2215, 0.3142], ["Nb", 0.2788, 0.2046, 0.853], ["Er", 0.6313, 0.6105, 0.4777], ["Nb", 0.883, 0.2924, 0.6622], ["Er", 0.2918, 0.7183, 0.0125], ["O", 0.4545, 0.8615, 0.9327], ["Er", 0.598, 0.7335, 0.0103], ["O", 0.9217, 0.8389, 0.8324], ["O", 0.0935, 0.0847, 0.914], ["O", 0.8077, 0.4496, 0.3631], ["O", 0.803, 0.9744, 0.2725], ["O", 0.1033, 0.4155, 0.9466], ["Er", 0.0194, 0.2425, 0.0074], ["O", 0.5883, 0.1837, 0.0451], ["Nb", 0.1078, 0.8743, 0.4731], ["O", 0.7511, 0.7332, 0.1273]]}, "structure_after_r2scan": {"lattice_angstrom": [[11.059, 0.015, -0.089], [0.015, 11.008, -0.04], [-0.089, -0.04, 11.53]], "sites_fractional": [["O", 0.1041, 0.2021, 0.4002], ["Nb", 0.1235, 0.9985, 0.0393], ["O", 0.0577, 0.8934, 0.6249], ["O", 0.4419, 0.6931, 0.3731], ["Er", 0.2842, 0.3624, 0.1423], ["Nb", 0.6571, 0.9333, 0.3436], ["O", 0.454, 0.4396, 0.0847], ["Nb", 0.9433, 0.6023, 0.5516], ["O", 0.9811, 0.1593, 0.5868], ["O", 0.9311, 0.4657, 0.025], ["Er", 0.5084, 0.2983, 0.6787], ["O", 0.5493, 0.1743, 0.526], ["O", 0.2486, 0.5798, 0.1259], ["O", 0.2095, 0.7307, 0.482], ["O", 0.435, 0.6328, 0.8909], ["Er", 0.4263, 0.0773, 0.1006], ["Er", 0.4433, 0.2875, 0.396], ["Er", 0.0126, 0.3676, 0.3478], ["O", 0.3997, 0.0769, 0.9074], ["Er", 0.1837, 0.1697, 0.5887], ["O", 0.1254, 0.6399, 0.9276], ["O", 0.0331, 0.9446, 0.3469], ["O", 0.7143, 0.6977, 0.8256], ["Er", 0.9119, 0.1044, 0.4115], ["O", 0.7795, 0.5876, 0.5864], ["O", 0.3436, 0.2753, 0.5535], ["O", 0.7122, 0.3311, 0.6663], ["O", 0.2144, 0.8912, 0.914], ["O", 0.8325, 0.1758, 0.0211], ["Nb", 0.0812, 0.5474, 0.0664], ["O", 0.2752, 0.5291, 0.7057], ["O", 0.3064, 0.7815, 0.7301], ["Er", 0.9084, 0.8226, 0.2203], ["O", 0.9194, 0.4074, 0.756], ["O", 0.5758, 0.9909, 0.2084], ["O", 0.6445, 0.3353, 0.8785], ["O", 0.2643, 0.9589, 0.1388], ["O", 0.7127, 0.3691, 0.1558], ["O", 0.1533, 0.2795, 0.7458], ["Nb", 0.5991, 0.0321, 0.5939], ["Er", 0.7273, 0.492, 0.7863], ["Er", 0.3792, 0.8211, 0.5222], ["Er", 0.1116, 0.4644, 0.7893], ["O", 0.0936, 0.3967, 0.1836], ["O", 0.8281, 0.2874, 0.4825], ["O", 0.6064, 0.5586, 0.2655], ["Nb", 0.3702, 0.9386, 0.8081], ["O", 0.6217, 0.2342, 0.3126], ["Er", 0.7323, 0.1509, 0.1728], ["Nb", 0.5994, 0.3811, 0.0326], ["O", 0.5398, 0.4926, 0.7188], ["O", 0.4958, 0.6865, 0.5996], ["O", 0.0087, 0.8894, 0.0772], ["O", 0.3837, 0.3062, 0.8267], ["O", 0.7085, 0.7763, 0.3634], ["O", 0.3508, 0.1881, 0.2545], ["O", 0.2838, 0.2047, 0.034], ["Nb", 0.4456, 0.5922, 0.2435], ["Er", 0.6932, 0.1385, 0.8927], ["O", 0.7234, 0.9172, 0.6636], ["O", 0.6703, 0.5389, 0.9939], ["O", 0.5839, 0.1203, 0.7352], ["Er", 0.8007, 0.5533, 0.1487], ["O", 0.259, 0.068, 0.7428], ["O", 0.9633, 0.7284, 0.4426], ["O", 0.9901, 0.6418, 0.171], ["O", 0.2368, 0.9756, 0.4728], ["Er", 0.1045, 0.7899, 0.7808], ["Nb", 0.4148, 0.6097, 0.7316], ["O", 0.461, 0.7092, 0.1216], ["O", 0.5252, 0.935, 0.4538], ["O", 0.4605, 0.9397, 0.6652], ["O", 0.6962, 0.9317, 0.9225], ["O", 0.0204, 0.6333, 0.6932], ["Nb", 0.7266, 0.3563, 0.3693], ["O", 0.5998, 0.4253, 0.4565], ["Er", 0.2, 0.0685, 0.3002], ["O", 0.0229, 0.4627, 0.5136], ["Nb", 0.7767, 0.8532, 0.8038], ["O", 0.0802, 0.1189, 0.1551], ["O", 0.7325, 0.031, 0.4706], ["O", 0.369, 0.4466, 0.3014], ["O", 0.8391, 0.1491, 0.7729], ["O", 0.8758, 0.2419, 0.2766], ["Nb", 0.2633, 0.2052, 0.8648], ["Er", 0.6214, 0.6271, 0.4639], ["Nb", 0.8702, 0.2658, 0.6686], ["Er", 0.3094, 0.7271, 0.0022], ["O", 0.455, 0.8593, 0.9299], ["Er", 0.611, 0.7388, 0.997], ["O", 0.9369, 0.8578, 0.8358], ["O", 0.0903, 0.1218, 0.9282], ["O", 0.8382, 0.4867, 0.3325], ["O", 0.8081, 0.9909, 0.2677], ["O", 0.1503, 0.3941, 0.9641], ["Er", 0.0011, 0.2636, 0.0419], ["O", 0.5785, 0.1967, 0.0504], ["Nb", 0.0998, 0.8531, 0.4792], ["O", 0.7602, 0.7432, 0.121]]}, "run_times": ["r²SCAN and HSE06 on the channel's crystal in our DFT code (4 atoms): 11 s on 16 vCPUs (Intel Xeon).", "melt, quench and vibrations of the glass with PET-MAD, 6 runs (99 atoms): 992 to 2,217 s each on 4 vCPUs (AMD EPYC, Intel Xeon).", "r²SCAN relaxation of the glass in our DFT code, 6 runs (99 atoms): 224 to 645 s each on 16 vCPUs (AMD EPYC, Intel Xeon).", "levels of the glass in our DFT code, once with HSE06 and twice with dielectric-dependent PBE0, 6 runs (99 atoms): 274 to 378 s each on 16 vCPUs (AMD EPYC).", "melt and quench of the insulator on the channel with PET-MAD, 10 runs (281 atoms): 888 to 5,914 s each on 16 vCPUs (AMD EPYC, Intel Xeon).", "r²SCAN relaxation of the stack in our DFT code, 10 runs (371 atoms): 535 to 1,474 s each on 16 vCPUs (AMD EPYC, Intel Xeon)."]}